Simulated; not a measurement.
{"formula": "MgNb2O6", "space_group": "Pbcn", "property": "the electronic and static permittivities, Born charges and optical vibrations at Γ", "method": {"name": "the dielectric response, starting from the crystal as relaxed in r²SCANh", "program": "our DFT code", "run_in": "r²SCANh", "by_quantity": ["birefringence: r²SCANh, of the electrons alone, at long wavelengths; in size", "refractive index: r²SCANh, of the electrons alone, at long wavelengths"], "in_general": "Perturbation theory gives the electronic permittivity and, except in most magnets, the Born charges. Where it can't take the ground state's functional, another stands in. Harmonic vibrations give the ions' part. Against measurements, r²SCAN's electronic permittivity was typically 5% off (HSE06's 2%), at worst 31% high or 66% low, and the top frequency 3%. Across 120 crystals, r²SCAN's static permittivity was typically 4% off below 20, and 21% above. Our DFT code gives the electrons' response and force constants. A repeat uses VASP. Our own scripts take slopes where runs give only forces or Berry phases, impose symmetry and sum rules, find the modes, and apply Gonze and Lee's formulas.", "caveats": ["Our DFT code calculated the response to a field and the vibrations at Γ by perturbation theory in r²SCANh, for the relaxed crystal. The force constants come from a coarser k-mesh than usual, and are corrected by the change that r²SCAN shows between the two. The field's k-mesh was a little too coarse. So the response is corrected by two thirds of the change that r²SCAN shows from that mesh to a converged one, since HSE06's electronic permittivity changed by about that share in our tests.", "Those differ slightly, which adds to the error of any difference between the runs, and can by itself fail a check."]}, "structure": {"cell": {"a": 14.187, "b": 5.696, "c": 5.015}, "sites": [["Mg", "4c", 0, 0.1655, 0.25], ["Nb", "8d", 0.1597, 0.316, 0.7476], ["O", "8d", 0.0794, 0.1155, 0.5904], ["O", "8d", 0.096, 0.3949, 0.0708], ["O", "8d", 0.2443, 0.3751, 0.4198]], "relaxed_in": "r²SCANh", "starting_structure": "a measured one from the Crystallography Open Database"}, "values": {"electronic_permittivity": 4.35, "static_permittivity": 21.1, "refractive_index": 2.086, "birefringence": 0.181, "lowest_optical_vibration_at_Γ_in_cm⁻¹": 76, "highest_vibration_at_Γ_without_the_longitudinal_shift_in_cm⁻¹": 924, "highest_vibration_at_Γ_with_the_longitudinal_shift_in_cm⁻¹": 924}, "notes_on_the_results": {"notes": ["Our DFT code calculated the response to a field and the vibrations at Γ by perturbation theory in r²SCANh, for the relaxed crystal. The force constants come from a coarser k-mesh than usual, and are corrected by the change that r²SCAN shows between the two. The field's k-mesh was a little too coarse. So the response is corrected by two thirds of the change that r²SCAN shows from that mesh to a converged one, since HSE06's electronic permittivity changed by about that share in our tests. Uncorrected, its mean is 4.34.", "Electronic permittivity ε∞, with the ions held: 4.03 along a, 4.24 along b and 4.79 along c, with a mean of 4.35. Well below the gap and above the vibrations, the mean gives a refractive index of 2.086, and the birefringence is 0.181.", "Born charges in e, as means over directions: Mg +2.71 (principal values +2.29, +2.40 and +3.45), Nb +5.82 (principal values +4.63, +5.83 and +7.00), O1 −2.17 (principal values −3.85, −1.38 and −1.28), O2 −2.47 (principal values −4.09, −2.13 and −1.19), O3 −2.53 (principal values −4.30, −2.39 and −0.91).", "Static permittivity, with the ions free and the cell held: 13.8 along a, 19.1 along b and 30.5 along c, with a mean of 21.1. Of the 16.8 that the ions add to the mean, 2.54 comes from the vibration at 232 cm⁻¹ (kinetic energy 64% O, 21% Nb and 14% Mg) and 1.64 from that at 170 cm⁻¹ (73% Nb and 22% O). The lowest vibration that adds 0.1 or more is at 138 cm⁻¹ (88% Nb), and adds 0.87. The polar vibrations' mean frequency, weighted by what each adds and taken over inverse squares, is 243 cm⁻¹.", "Optical vibrations at Γ, without the longitudinal shift, run from 76 to 924 cm⁻¹, and number 105. The lowest one's kinetic energy is 75% Nb and 25% O, and the highest one's 86% O and 13% Nb. With the field that a long polar wave brings, the highest frequency in any direction is 924 cm⁻¹."]}, "run_times": {"this_calculation": ["Our DFT code, r²SCANh DFPT Γ-point phonons with their ground state (36 atoms, 12 k-points): 75 min on 16 vCPUs (AMD EPYC).", "Our DFT code, r²SCAN DFPT Γ-point phonons with their ground state, 2 runs (36 atoms): 1.8 min (24 k-points) and 1.9 min (12 k-points) on 16 vCPUs.", "Our DFT code, r²SCANh single point (36 atoms, 9 k-points): 24 s on 16 vCPUs (Intel Xeon).", "Our DFT code, r²SCANh DFPT permittivity and Born charges with their ground state (36 atoms, 9 k-points): 8.4 min on 16 vCPUs (Intel Xeon).", "Our DFT code, r²SCAN DFPT permittivity and Born charges with their ground state (36 atoms, 9 k-points): 91 s on 16 vCPUs (Intel Xeon).", "Our DFT code, r²SCAN DFPT permittivity and Born charges with their ground state (36 atoms, 24 k-points, further k-points of its own for the field's response): 20 s on 16 vCPUs (AMD EPYC).", "Together these used 24 vCPU-hours."]}}